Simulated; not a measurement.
{"series": "Selective deposition: each precursor, with no inhibitor, on two surfaces. The first is Si(100)-(2×1), with one OH and one H on each dimer, and every OH on the same side of the row, and the second is amorphous SiO₂ with 4.1 OH per nm²", "what_changes": "the precursor", "about": "These values are gathered from the members' own records, and the series may have further members that aren't given here. A pair of members is compared in the methods that have both. The methods disagree on it if two put it in opposite orders, each by more than any stated margin, and it's otherwise too close to tell if one is within that margin. Signs are counted likewise. A percentage is null where the mean size is within the margin. Agreement between methods doesn't show that they're right.", "quantities": [{"quantity": "log₁₀ of the precursor's uptake on the first surface over that on the second, at 250 °C", "methods_and_checks": ["Plane-wave PAW DFT, on periodic slabs. Learned potentials quenched any glass and proposed the poses and paths, and r²SCAN+rVV10 refined the lowest, so it gives the structures, bond lengths and charges. The other functionals' energies are single points on those structures, with hybrids only where the slab has a gap. A lower pose or path may exist, and only a few sorts of first reaction were searched. Rates are by transition-state theory, with the precursor at 10 Pa, and some vibrations only estimated. They can't exceed the collisions, so methods that reach that limit agree whatever their barriers. The precursor's uptake is how often an empty site gains it for at least a second. Where the bound molecule stays that long, every collision is assumed to count, less any that a calculated saddle before that state turns back. Otherwise it's the collisions times the chance of its likeliest reaction that leaves its central atom there. It has a range where a product can fall back or carry that atom off, or where the whole molecule, if it ignored its neighbours, would fill most sites but leaves within a second, as the further step that uses that state up takes a second or no time. Where r²SCAN+rVV10 has a by-product leave within that second, its calculated exit is the further step, and gives no range. A method that gives a member such a range has no value for it, so the tallies leave it out, and can overstate the agreement. An H that splits off on a metal is assumed not to return. rev-vdW-DF2 and optB88-vdW are close kin, so their agreement shows little. A star marks what is bound to the surface, and ·H a molecule or ligand that has taken up a hydrogen. This method's transition states missed our check against measurements: r²SCAN+rVV10 put 18 of 19, mostly of small molecules on silicon and metals, lower against the gas than experiments do, and was off by 0.38 eV on average (76% of their mean size, or 3.7 decades in a rate at 250 °C), and rev-vdW-DF2 by 0.30 eV (59%). A second check judged r²SCAN+rVV10's mean errors by pass marks that we fixed beforehand. Its measurements are mostly of small molecules, and its desorptions mostly of weakly bound ones, near 200 K. The 55 free-energy barriers to desorption from metals were 22% off, mostly too high, which passes, but is no better than guessing one value for all (rev-vdW-DF2 was 30% off, mostly too low, and misses). Without Au and Ag r²SCAN+rVV10's error is 32%, which would miss. The 31 on bare oxides and graphite were 18% off, which passes (rev-vdW-DF2 was 29% off, and misses). The 20 prefactors of desorption were 1.5 decades off, mostly too high, which only just passes, but is no better than guessing one value for all. The 16 free-energy barriers to a first reaction on metals were 26% off, mostly too low, which misses (rev-vdW-DF2 was 26% off, mostly too low, and misses). The 14 free-energy barriers to a layer's decomposition on metals were 51% off, mostly too high, which misses, and is no better than guessing one value for all (rev-vdW-DF2 was 50% off, and misses). The worst was four times too high, in a perfect layer that left its fragments no free site, and 3 more layers gave no value. The 10 chances that a precursor reacts at a collision were 4.2 decades off, too high in 8, which misses, and is no better than guessing one value for all (rev-vdW-DF2 was 4.0 decades off, too high in 8, and misses). About half of those references are our estimates from the dose that saturates a face, whereas the calculation is for its best site. The 12 chances that H₂ or CH₄ reacts at a collision with a metal were 1.6 decades off, too high in 12, which passes (rev-vdW-DF2 was 1.0 decades off, too high in 10, and passes). The 43 full layers' densities were 27% off, which misses. On metals the outcome was right for 42 of 43 molecules that react on heating, and 18 of 27 that leave whole, which misses. Another 5 of its slowest cases hadn't ended. No rate was checked for a precursor of Mo, Ru or Hf, on a native oxide, or for any precursor on a layer. Such calculations failed our test of whether they predict a measured selectivity. A kinetic rule, which we fixed beforehand, turned their energies into a call of growth on one surface, on the other, or with no selectivity. It was right for 22 of 50 published cases (44%), where always saying “no selectivity” is right for 25. Of the 25 selective cases it got 6 and had 3 backwards, and it called 9 of the other 25 selective. Where all the functionals agreed it was right for 19 of 38. On 24 further cases it got 11, as does that same guess. This tests the slabs, the energies and that rule together, and says nothing of any one energy's accuracy. The simpler comparisons of rates that are given here weren't tested themselves, and neither they nor the methods' agreement should be read as a forecast of whether or where a film grows. Each surface is one small, ideal patch, which is taken to stay as it is. A rate is that of the most reactive site that was found, however scarce, so a face with few such sites can seem as reactive as one with many. Steps, grain boundaries, dirt, later reactions, the precursor's decomposition in the gas and the growth of nuclei are left out, so a ratio of first steps' rates isn't a film's selectivity."], "members": [{"member": "Hf(MeCp)₂Me(OMe) [methoxo(methyl)bis(methylcyclopentadienyl)hafnium]", "note": "By r²SCAN+rVV10, on hydroxylated Si the precursor is taken up by reacting (O–H* + Hf(MeCp)₂Me(OMe) → O–Hf(MeCp)₂Me* + MeOH), at about 10^1 s⁻¹. On SiO₂ the precursor is taken up by reacting (O–H* + Hf(MeCp)₂Me(OMe) → O–Hf(MeCp)₂(OMe)* + CH₄), at about 10^3 s⁻¹. Its calculated uptake is at least tenfold faster on SiO₂ by all 5 methods. It's over 1 s⁻¹ on both by r²SCAN+rVV10, optB88-vdW, HSE06-D3(BJ) and ωB97M-V. Its reaction on SiO₂ has these doubts. Another proposed path, which might be lower, came to nothing in DFT.", "r²SCAN+rVV10": -2.7, "rev-vdW-DF2": -3.3, "optB88-vdW": -1.8, "HSE06-D3(BJ)": -2.2, "ωB97M-V": -1.7}, {"member": "Hf(NEtMe)₄ [tetrakis(ethylmethylamido)hafnium]", "note": "By r²SCAN+rVV10, on hydroxylated Si the precursor is taken up by reacting (O–H* + Hf(NEtMe)₄ → O–Hf(NEtMe)₃* + HNEtMe), at about 10^4 s⁻¹. On hydroxylated Si DFT didn't search for a barrier on the way to that path's start, so the rate may be too high. On SiO₂ the precursor is taken up by reacting (O–H* + Hf(NEtMe)₄ → O–Hf(NEtMe)₃* + HNEtMe, with further changes of bonds), at about 10^4 s⁻¹. On SiO₂ DFT didn't search for a barrier on the way to that path's start, so the rate may be too high. Its calculated uptake is within tenfold on the two by all 5 methods. It's over 1 s⁻¹ on both by all 5 methods. Its binding on hydroxylated Si has these doubts. The bound molecule comes within 2.7 Å of its periodic image, so its energy includes that contact. Its reaction on hydroxylated Si has these doubts. On its path the molecule comes near its periodic image, so the values include that contact. Its reaction on SiO₂ has these doubts. Bonds other than its own changed too, and the energies include that.", "r²SCAN+rVV10": 0.0, "rev-vdW-DF2": 0.0, "optB88-vdW": 0.0, "HSE06-D3(BJ)": 0.0, "ωB97M-V": 0.0}, {"member": "HfCl₄ [hafnium tetrachloride]", "note": "By r²SCAN+rVV10, on hydroxylated Si the precursor is taken up by reacting (O–H* + HfCl₄ → O–HfCl₃* + HCl), at about 10^4 s⁻¹. On SiO₂ the precursor is taken up by reacting (O–H* + HfCl₄ → O–HfCl₃* + HCl), at about 10^4 s⁻¹. Its calculated uptake is within tenfold on the two by all 5 methods. It's over 1 s⁻¹ on both by all 5 methods.", "r²SCAN+rVV10": -0.1, "rev-vdW-DF2": -0.4, "optB88-vdW": -0.1, "HSE06-D3(BJ)": 0.0, "ωB97M-V": 0.0}, {"member": "HfCp(NMe₂)₃ [(cyclopentadienyl)tris(dimethylamido)hafnium]", "note": "By r²SCAN+rVV10, on hydroxylated Si the precursor is taken up by reacting (O–H* + HfCp(NMe₂)₃ → O–Hf(C₅H₅)(NMe₂)₂* + HNMe₂), at about 10^4 s⁻¹. On SiO₂ the precursor is taken up by reacting (O–H* + HfCp(NMe₂)₃ → O–Hf(C₅H₅)(NMe₂)₂* + HNMe₂), at about 10^4 s⁻¹. Its calculated uptake is within tenfold on the two by all 5 methods. It's over 1 s⁻¹ on both by all 5 methods. Its binding on SiO₂ has these doubts. One of its paths starts from a minimum at about -1.8 eV in r²SCAN+rVV10, which lies below the bound molecule but wasn't counted as whole. A molecule that settles there is held more firmly, and may face higher barriers, than is given.", "r²SCAN+rVV10": 0.0, "rev-vdW-DF2": 0.0, "optB88-vdW": 0.0, "HSE06-D3(BJ)": 0.0, "ωB97M-V": 0.0}, {"member": "Mo(CO)₆ [hexacarbonylmolybdenum]", "note": "By r²SCAN+rVV10, on hydroxylated Si the precursor is taken up by reacting (Mo(CO)₆ → Mo(CO)₅* + CO), at about 10^-9 s⁻¹. On SiO₂ the precursor is taken up by reacting (Mo(CO)₆ → Mo(CO)₅* + CO), at about 10^-5 s⁻¹. Its calculated uptake is at least tenfold faster on SiO₂ by all 5 methods. It's under 10^-4 s⁻¹ on both by r²SCAN+rVV10 and rev-vdW-DF2.", "r²SCAN+rVV10": -4.2, "rev-vdW-DF2": -3.3, "optB88-vdW": -5.0, "HSE06-D3(BJ)": -4.9, "ωB97M-V": -5.8}, {"member": "MoCl₅ [molybdenum pentachloride]", "note": "By r²SCAN+rVV10, on hydroxylated Si the precursor is taken up by reacting (O–H* + MoCl₅ → O–MoCl₄* + HCl), at about 10^4 s⁻¹. On hydroxylated Si the precursor also reacts and leaves again (Si–H* + MoCl₅ → Si–Cl* + MoHCl₄), at about 10^3 s⁻¹, which doesn't deposit its central atom but changes the face. On SiO₂ the precursor is taken up by reacting (O–H* + MoCl₅ → O–MoCl₄* + HCl), at about 10^3 s⁻¹. Its calculated uptake is at least tenfold faster on hydroxylated Si by r²SCAN+rVV10 and rev-vdW-DF2, but within tenfold on the two by optB88-vdW and HSE06-D3(BJ). It's over 1 s⁻¹ on both by all 4 methods. Its binding on hydroxylated Si has these doubts. One of the face's protons moved to, or well towards, another atom under the bound molecule. The binding includes that, and no barrier to it was searched for. The search for poses also met a reacted state at about -1.9 eV in r²SCAN+rVV10, below the bound molecule and every product on the surface that is given. No path to it is given, so the molecule may be held more firmly than these values and rates suggest. D3's coefficients for Mo switch near these structures, by a step of about 0.08 eV for each such atom, so HSE06-D3(BJ)'s values are less sure. Its reaction on SiO₂ has these doubts. Another proposed path, which might be lower, came to nothing in DFT.", "r²SCAN+rVV10": 1.0, "rev-vdW-DF2": 2.0, "optB88-vdW": 0.0, "HSE06-D3(BJ)": 0.3}, {"member": "MoOCl₄ [tetrachlorooxomolybdenum]", "note": "By r²SCAN+rVV10, on hydroxylated Si the precursor is taken up by reacting (O–H* + MoOCl₄ → O–MoOCl₃* + HCl), at about 10^4 s⁻¹. On hydroxylated Si part of that reaction's way has no calculated top, so the rate may be too high. On SiO₂ the precursor is taken up by reacting (O–H* + MoOCl₄ → O–MoOCl₃* + HCl), at about 10^1 s⁻¹. On SiO₂ that reaction may have an easier way than the one that is given, so the rate may be too low. Its calculated uptake is at least tenfold faster on hydroxylated Si by all 4 methods. It's over 1 s⁻¹ on both by all 4 methods. Its binding on hydroxylated Si has these doubts. In r²SCAN+rVV10 the bound molecule closes the slab's gap, so part of an electron has probably moved between them, and the binding may depend more than usual on the cell and the functional. One of its paths starts from a minimum at about -2.6 eV in r²SCAN+rVV10, which lies below the bound molecule but wasn't counted as whole. A molecule that settles there is held more firmly, and may face higher barriers, than is given. Its reaction on hydroxylated Si has these doubts. The total spin changes on its way, and that crossing wasn't calculated. Its reaction on SiO₂ has these doubts. Its top is that of an earlier step, on the one way that DFT traced back from its path's start, and another way might be lower.", "r²SCAN+rVV10": 2.7, "rev-vdW-DF2": 3.6, "optB88-vdW": 2.4, "HSE06-D3(BJ)": 2.3}, {"member": "Ru(PhEt)(Et-chd) [(1-ethyl-1,4-cyclohexadiene)(ethylbenzene)ruthenium]", "note": "By r²SCAN+rVV10, on hydroxylated Si the precursor is taken up by reacting (O–H* + Ru(PhEt)(Et-chd) → O–Ru(PhEt)(Et-chd·H)*), at under 10^-10 s⁻¹, or at about 10^-7 s⁻¹ if that product, which can fall back, is used up at once. On hydroxylated Si that reaction may have an easier way than the one that is given, so the rate may be too low. On hydroxylated Si a reaction whose path wasn't found could be faster. On SiO₂ the precursor is taken up by reacting (O–H* + Ru(PhEt)(Et-chd) → O–Ru(PhEt)(Et-chd·H)*), at very roughly 10^-3 s⁻¹, or at very roughly 10^4 s⁻¹ if that product, which can fall back, is used up at once. On SiO₂ the top is approximate, so the rate is rough. On SiO₂ part of that reaction's way has no calculated top, so the rate may be too high. On SiO₂ that reaction may have an easier way than the one that is given, so the rate may be too low. Its calculated uptake is at least tenfold faster on SiO₂ by all 4 methods. Its binding on hydroxylated Si has these doubts. The bound molecule comes within 2.4 Å of its periodic image, so its energy includes that contact. The search for poses also met a reacted state (Ru(PhEt)(Et-chd) → RuC₁₆H₂₂(H)*, with what it took from the face in brackets) at about -1.1 eV in r²SCAN+rVV10, below the bound molecule and every product on the surface that is given. No path to it is given, so the molecule may be held more firmly than these values and rates suggest. Its reaction on hydroxylated Si has these doubts. On its path the molecule comes near its periodic image, so the values include that contact. Its binding on SiO₂ has these doubts. Its reaction on SiO₂ has these doubts. Its top is the highest structure on the lowest way through all that DFT's search calculated, and may be no true saddle. A stretch of that way, between two like minima, has no located saddle, and a higher one may lie there."}, {"member": "Ru(tmm)(CO)₃ [tricarbonyl(trimethylenemethane)ruthenium]", "note": "By r²SCAN+rVV10, on hydroxylated Si the precursor is taken up by reacting (O–H* + Ru(tmm)(CO)₃ → O–Ru(CO)₃(tmm·H)*), at about 10^-6 s⁻¹. On SiO₂ the precursor is taken up by reacting (O–H* + Ru(tmm)(CO)₃ → O–Ru(CO)₃(tmm·H)*), at about 10^-4 s⁻¹. Its calculated uptake is at least tenfold faster on SiO₂ by all 5 methods. Its reaction on hydroxylated Si has these doubts. Its reaction energy is that of a lower form of the product, to which no way was calculated. Its reaction on SiO₂ has these doubts. Its reaction energy is that of a lower form of the product, to which no way was calculated.", "r²SCAN+rVV10": -2.3, "ωB97M-V": -5.0}, {"member": "RuCp₂ [bis(cyclopentadienyl)ruthenium]", "note": "By r²SCAN+rVV10, on hydroxylated Si the precursor is taken up by reacting (O–H* + RuCp₂ → O–Ru(C₅H₅)* + CpH), at under 10^-10 s⁻¹. On hydroxylated Si part of that reaction's way has no calculated top, so the rate may be too high. On SiO₂ the precursor is taken up by reacting (O–H* + RuCp₂ → O–Ru(C₅H₅)* + CpH), at under 10^-10 s⁻¹. Its calculated uptake is at least tenfold faster on SiO₂ by all 5 methods. It's under 10^-4 s⁻¹ on both by all 5 methods. Its reaction on hydroxylated Si has these doubts. Its rate, and any one energy for its whole equation, let the by-product leave as the product takes its settled form, which has more bonds to the face. No barrier to that was searched for, so the rate is an upper limit.", "r²SCAN+rVV10": -2.5, "rev-vdW-DF2": -2.3, "optB88-vdW": -3.4, "HSE06-D3(BJ)": -4.0, "ωB97M-V": -5.8}, {"member": "RuO₄ [ruthenium tetroxide]", "note": "By r²SCAN+rVV10, on hydroxylated Si the precursor is taken up by reacting (Si–H* + RuO₄ → Si–(RuO₄·H)*), at about 10^4 s⁻¹. On hydroxylated Si part of that reaction's way has no calculated top, so the rate may be too high. On SiO₂ the precursor is taken up by reacting (O–H* + RuO₄ → O–RuO₃(OH)*), at under 10^-10 s⁻¹, or at about 10^-6 s⁻¹ if that product, which can fall back, is used up at once. Its calculated uptake is at least tenfold faster on hydroxylated Si by all 4 methods. Its binding on hydroxylated Si has these doubts. In r²SCAN+rVV10 the bound molecule closes the slab's gap, so part of an electron has probably moved between them, and the binding may depend more than usual on the cell and the functional. The search for poses also met a reacted state (RuO₄ → RuO₂* + O* + O*) at about -7.9 eV in r²SCAN+rVV10, below the bound molecule and every product on the surface that is given. No path to it is given, so the molecule may be held more firmly than these values and rates suggest. One of its paths starts from a minimum at about -3.5 eV in r²SCAN+rVV10, which lies below the bound molecule but wasn't counted as whole. A molecule that settles there is held more firmly, and may face higher barriers, than is given. D3's coefficients for Ru switch near these structures, by a step of about 0.11 eV for each such atom, so HSE06-D3(BJ)'s values are less sure. Its reaction on hydroxylated Si has these doubts. The total spin changes on its way, and that crossing wasn't calculated. One of its bonds parts where no saddle was located, so its saddle is that of another stage. "}], "agreement": {"margin": 1.0, "all methods": {"on_each_member's_sign": {"agree": 5, "disagree": 0, "too_close_to_tell": 4}, "on_each_pair's_order": {"agree": 22, "disagree": 0, "too_close_to_tell": 12}}, "rev-vdW-DF2 against r²SCAN+rVV10": {"on_each_member's_sign": {"agree": 4, "disagree": 0, "too_close_to_tell": 4}, "on_each_pair's_order": {"agree": 20, "disagree": 0, "too_close_to_tell": 8}, "mean_difference": 0.263, "mean_absolute_difference_as_percent_of_the_mean_size": 29.5, "mean_absolute_difference_in_changes_between_members_as_percent_of_their_mean_size": 27.0}, "optB88-vdW against r²SCAN+rVV10": {"on_each_member's_sign": {"agree": 4, "disagree": 0, "too_close_to_tell": 4}, "on_each_pair's_order": {"agree": 21, "disagree": 0, "too_close_to_tell": 7}, "mean_difference": -0.262, "mean_absolute_difference_as_percent_of_the_mean_size": 29.5, "mean_absolute_difference_in_changes_between_members_as_percent_of_their_mean_size": 27.6}, "HSE06-D3(BJ) against r²SCAN+rVV10": {"on_each_member's_sign": {"agree": 4, "disagree": 0, "too_close_to_tell": 4}, "on_each_pair's_order": {"agree": 20, "disagree": 0, "too_close_to_tell": 8}, "mean_difference": -0.338, "mean_absolute_difference_as_percent_of_the_mean_size": 29.5, "mean_absolute_difference_in_changes_between_members_as_percent_of_their_mean_size": 27.6}, "ωB97M-V against r²SCAN+rVV10": {"on_each_member's_sign": {"agree": 4, "disagree": 0, "too_close_to_tell": 3}, "on_each_pair's_order": {"agree": 13, "disagree": 0, "too_close_to_tell": 8}, "mean_difference": -0.929, "mean_absolute_difference_as_percent_of_the_mean_size": 73.7, "mean_absolute_difference_in_changes_between_members_as_percent_of_their_mean_size": 98.5}}}, {"quantity": "the precursor's binding energy on the first clean surface less that on the second, in eV, which is negative where the first binds it more strongly", "methods_and_checks": ["Plane-wave PAW DFT, on periodic slabs. Learned potentials quenched any glass and proposed the poses and paths, and r²SCAN+rVV10 refined the lowest, so it gives the structures, bond lengths and charges. The other functionals' energies are single points on those structures, with hybrids only where the slab has a gap. A lower pose or path may exist, and only a few sorts of first reaction were searched. This method's transition states missed our check against measurements: r²SCAN+rVV10 put 18 of 19, mostly of small molecules on silicon and metals, lower against the gas than experiments do, and was off by 0.38 eV on average (76% of their mean size, or 3.7 decades in a rate at 250 °C), and rev-vdW-DF2 by 0.30 eV (59%). A second check judged r²SCAN+rVV10's mean errors by pass marks that we fixed beforehand. Its measurements are mostly of small molecules, and its desorptions mostly of weakly bound ones, near 200 K. The 55 free-energy barriers to desorption from metals were 22% off, mostly too high, which passes, but is no better than guessing one value for all (rev-vdW-DF2 was 30% off, mostly too low, and misses). Without Au and Ag r²SCAN+rVV10's error is 32%, which would miss. The 31 on bare oxides and graphite were 18% off, which passes (rev-vdW-DF2 was 29% off, and misses). The 20 prefactors of desorption were 1.5 decades off, mostly too high, which only just passes, but is no better than guessing one value for all. The 16 free-energy barriers to a first reaction on metals were 26% off, mostly too low, which misses (rev-vdW-DF2 was 26% off, mostly too low, and misses). The 14 free-energy barriers to a layer's decomposition on metals were 51% off, mostly too high, which misses, and is no better than guessing one value for all (rev-vdW-DF2 was 50% off, and misses). The worst was four times too high, in a perfect layer that left its fragments no free site, and 3 more layers gave no value. The 10 chances that a precursor reacts at a collision were 4.2 decades off, too high in 8, which misses, and is no better than guessing one value for all (rev-vdW-DF2 was 4.0 decades off, too high in 8, and misses). About half of those references are our estimates from the dose that saturates a face, whereas the calculation is for its best site. The 12 chances that H₂ or CH₄ reacts at a collision with a metal were 1.6 decades off, too high in 12, which passes (rev-vdW-DF2 was 1.0 decades off, too high in 10, and passes). The 43 full layers' densities were 27% off, which misses. On metals the outcome was right for 42 of 43 molecules that react on heating, and 18 of 27 that leave whole, which misses. Another 5 of its slowest cases hadn't ended. No rate was checked for a precursor of Mo, Ru or Hf, on a native oxide, or for any precursor on a layer. These are calculated steps on ideal slabs, and no forecast of whether or where a film grows, even where the methods agree. A rule that we built on such steps called 22 of 50 published cases of selective deposition rightly (44%), where always saying “no selectivity” gets 25."], "members": [{"member": "Hf(MeCp)₂Me(OMe) [methoxo(methyl)bis(methylcyclopentadienyl)hafnium]", "r²SCAN+rVV10": 0.48, "rev-vdW-DF2": 0.49, "optB88-vdW": 0.62, "HSE06-D3(BJ)": 0.59, "ωB97M-V": 0.48}, {"member": "Hf(NEtMe)₄ [tetrakis(ethylmethylamido)hafnium]", "note": "Its binding on hydroxylated Si has these doubts. The bound molecule comes within 2.7 Å of its periodic image, so its energy includes that contact.", "r²SCAN+rVV10": 0.45, "rev-vdW-DF2": 0.38, "optB88-vdW": 0.46, "HSE06-D3(BJ)": 0.43, "ωB97M-V": 0.45}, {"member": "HfCl₄ [hafnium tetrachloride]", "r²SCAN+rVV10": 0.07, "rev-vdW-DF2": -0.01, "optB88-vdW": 0.05, "HSE06-D3(BJ)": 0.0, "ωB97M-V": 0.0}, {"member": "HfCp(NMe₂)₃ [(cyclopentadienyl)tris(dimethylamido)hafnium]", "note": "Its binding on SiO₂ has these doubts. One of its paths starts from a minimum at about -1.8 eV in r²SCAN+rVV10, which lies below the bound molecule but wasn't counted as whole. A molecule that settles there is held more firmly, and may face higher barriers, than is given.", "r²SCAN+rVV10": 0.3, "rev-vdW-DF2": 0.27, "optB88-vdW": 0.38, "HSE06-D3(BJ)": 0.32, "ωB97M-V": 0.26}, {"member": "Mo(CO)₆ [hexacarbonylmolybdenum]", "r²SCAN+rVV10": 0.26, "rev-vdW-DF2": 0.23, "optB88-vdW": 0.34, "HSE06-D3(BJ)": 0.31, "ωB97M-V": 0.2}, {"member": "MoCl₅ [molybdenum pentachloride]", "note": "Its binding on hydroxylated Si has these doubts. One of the face's protons moved to, or well towards, another atom under the bound molecule. The binding includes that, and no barrier to it was searched for. The search for poses also met a reacted state at about -1.9 eV in r²SCAN+rVV10, below the bound molecule and every product on the surface that is given. No path to it is given, so the molecule may be held more firmly than these values and rates suggest. D3's coefficients for Mo switch near these structures, by a step of about 0.08 eV for each such atom, so HSE06-D3(BJ)'s values are less sure.", "r²SCAN+rVV10": -0.59, "rev-vdW-DF2": -0.65, "optB88-vdW": -0.53, "HSE06-D3(BJ)": -0.65}, {"member": "MoOCl₄ [tetrachlorooxomolybdenum]", "note": "Its binding on hydroxylated Si has these doubts. In r²SCAN+rVV10 the bound molecule closes the slab's gap, so part of an electron has probably moved between them, and the binding may depend more than usual on the cell and the functional. One of its paths starts from a minimum at about -2.6 eV in r²SCAN+rVV10, which lies below the bound molecule but wasn't counted as whole. A molecule that settles there is held more firmly, and may face higher barriers, than is given.", "r²SCAN+rVV10": -0.35, "rev-vdW-DF2": -0.35, "optB88-vdW": -0.37, "HSE06-D3(BJ)": -0.42}, {"member": "Ru(PhEt)(Et-chd) [(1-ethyl-1,4-cyclohexadiene)(ethylbenzene)ruthenium]", "note": "Its binding on hydroxylated Si has these doubts. The bound molecule comes within 2.4 Å of its periodic image, so its energy includes that contact. The search for poses also met a reacted state (Ru(PhEt)(Et-chd) → RuC₁₆H₂₂(H)*, with what it took from the face in brackets) at about -1.1 eV in r²SCAN+rVV10, below the bound molecule and every product on the surface that is given. No path to it is given, so the molecule may be held more firmly than these values and rates suggest. Its binding on SiO₂ has these doubts. ", "r²SCAN+rVV10": 0.37, "rev-vdW-DF2": 0.29, "optB88-vdW": 0.43, "HSE06-D3(BJ)": 0.39}, {"member": "Ru(tmm)(CO)₃ [tricarbonyl(trimethylenemethane)ruthenium]", "r²SCAN+rVV10": 0.3, "rev-vdW-DF2": 0.22, "optB88-vdW": 0.38, "HSE06-D3(BJ)": 0.31, "ωB97M-V": 0.28}, {"member": "RuCp₂ [bis(cyclopentadienyl)ruthenium]", "r²SCAN+rVV10": 0.16, "rev-vdW-DF2": 0.14, "optB88-vdW": 0.21, "HSE06-D3(BJ)": 0.19, "ωB97M-V": 0.15}, {"member": "RuO₄ [ruthenium tetroxide]", "note": "Its binding on hydroxylated Si has these doubts. In r²SCAN+rVV10 the bound molecule closes the slab's gap, so part of an electron has probably moved between them, and the binding may depend more than usual on the cell and the functional. The search for poses also met a reacted state (RuO₄ → RuO₂* + O* + O*) at about -7.9 eV in r²SCAN+rVV10, below the bound molecule and every product on the surface that is given. No path to it is given, so the molecule may be held more firmly than these values and rates suggest. One of its paths starts from a minimum at about -3.5 eV in r²SCAN+rVV10, which lies below the bound molecule but wasn't counted as whole. A molecule that settles there is held more firmly, and may face higher barriers, than is given. D3's coefficients for Ru switch near these structures, by a step of about 0.11 eV for each such atom, so HSE06-D3(BJ)'s values are less sure.", "r²SCAN+rVV10": -0.25, "rev-vdW-DF2": -0.19, "optB88-vdW": -0.11, "HSE06-D3(BJ)": -0.2}], "agreement": {"margin": 0.05, "all methods": {"on_each_member's_sign": {"disagree": 0, "too_close_to_tell": 1}, "on_each_pair's_order": {"agree": 47, "disagree": 0, "too_close_to_tell": 8}}, "rev-vdW-DF2 against r²SCAN+rVV10": {"on_each_member's_sign": {"disagree": 0, "too_close_to_tell": 1}, "on_each_pair's_order": {"agree": 50, "disagree": 0, "too_close_to_tell": 5}, "mean_difference": -0.0345, "mean_absolute_difference_as_percent_of_the_mean_size": 14.5, "mean_absolute_difference_in_changes_between_members_as_percent_of_their_mean_size": 13.0}, "optB88-vdW against r²SCAN+rVV10": {"on_each_member's_sign": {"disagree": 0, "too_close_to_tell": 1}, "on_each_pair's_order": {"agree": 48, "disagree": 0, "too_close_to_tell": 7}, "mean_difference": 0.06, "mean_absolute_difference_as_percent_of_the_mean_size": 20.7, "mean_absolute_difference_in_changes_between_members_as_percent_of_their_mean_size": 15.7}, "HSE06-D3(BJ) against r²SCAN+rVV10": {"on_each_member's_sign": {"disagree": 0, "too_close_to_tell": 1}, "on_each_pair's_order": {"agree": 50, "disagree": 0, "too_close_to_tell": 5}, "mean_difference": 0.00636, "mean_absolute_difference_as_percent_of_the_mean_size": 14.2, "mean_absolute_difference_in_changes_between_members_as_percent_of_their_mean_size": 16.5}, "ωB97M-V against r²SCAN+rVV10": {"on_each_member's_sign": {"agree": 6, "disagree": 0, "too_close_to_tell": 1}, "on_each_pair's_order": {"agree": 16, "disagree": 0, "too_close_to_tell": 5}, "mean_difference": -0.0286, "mean_absolute_difference_as_percent_of_the_mean_size": 9.9, "mean_absolute_difference_in_changes_between_members_as_percent_of_their_mean_size": 19.5}}}]}